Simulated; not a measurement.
{"formula": "Zr4PdPt", "space_group": "Cmmm", "property": "relaxed structure and formation energy", "method": {"name": "r²SCAN", "program": "dft", "known_error": "On alloys and other crystals with few anions or none in our tests, it missed measured formation enthalpies by 0.05 eV per atom and volumes by 1.5% on average. Its competing phases and elements may have used any of our builds. Put on one zero, their energies agreed within 0.13 meV per atom in nine of ten, but about one magnetic run in fifty ended in another state."}, "notes": ["A learned potential took the relaxation's first steps, and DFT finished it. No distortion of lower symmetry was looked for, except any that an order of spins or orbitals brings, so the crystal may be unstable against one.", "The values with spin–orbit coupling rest on a further run, with no atom moved. All the others leave it out.", "The hull is built from a list of measured and predicted phases of these elements, in the same method. Most of those were relaxed by a learned potential and then loosely by DFT, which in a few left the potential's cell as it was.", "In our tests the cohesive energies of 22 transition metals missed by 0.4 eV per atom on average, and a compound carries its elements' errors in proportion.", "The states at the Fermi level are averaged over about 0.1 eV.", "A label such as Zr1 counts that element's sites, in the structure's order.", "The formation energy is relative to ω-Zr (lower in r²SCAN than its usual form), fcc Pd (ferromagnetic in r²SCAN, unlike the real metal; the moments lower that metal by about 10 meV per Pd atom) and fcc Pt."], "structure": {"cell": {"a": 4.736, "b": 10.679, "c": 4.737}, "sites": [["Zr", "4i", 0, 0.3441, 0], ["Zr", "4j", 0, 0.1561, 0.5], ["Pd", "2a", 0, 0, 0], ["Pt", "2c", 0.5, 0, 0.5]], "relaxed_in": "r²SCAN", "before_relaxation": {"source": "a calculated one from the Open Quantum Materials Database", "space_group": "Cmmm", "cell": {"a": 4.755, "b": 10.714, "c": 4.752}, "sites": [["Zr", "4i", 0, 0.3439, 0], ["Zr", "4j", 0, 0.1565, 0.5], ["Pd", "2a", 0, 0, 0], ["Pt", "2c", 0.5, 0, 0.5]]}}, "values": {"formation_energy_eV_per_atom": -0.643, "energy_above_hull_meV_per_atom": 15, "cohesive_energy_eV_per_atom": 6.07, "band_gap_eV": 0.0, "states_at_fermi_level_per_eV_per_atom": 0.49, "unenhanced_sommerfeld_coefficient_mJ_per_K2_per_mol_of_atoms": 1.16, "density_g_per_cm3": 9.24, "volume_Å3_per_atom": 19.97, "magnetic_order": "none", "formation_energy_with_spin_orbit_eV_per_atom": -0.637, "band_gap_with_spin_orbit_eV": 0.0, "states_at_fermi_level_with_spin_orbit_per_eV_per_atom": 0.49, "dimensions_of_bonding": 3, "is_polar": false, "nearest_neighbours_Å": {"Zr–Pd": 2.89, "Zr–Pt": 2.9}, "neighbours": {"Zr1": "2 Pd at 2.89 Å, 2 Pt at 2.90 Å and 9 Zr (4 at 3.11, 1 at 3.33 and 4 at 3.35 Å)", "Zr2": "2 Pt at 2.90 Å, 2 Pd at 2.90 Å and 9 Zr at 3.10 to 3.35 Å", "Pd": "8 Zr (4 at 2.89 and 4 at 2.90 Å) and 4 Pt at 3.35 Å", "Pt": "8 Zr at 2.90 Å and 4 Pd at 3.35 Å"}, "lowest_mixture_of_other_formulas": [{"formula": "Zr2Pd", "space_group": "I4/mmm", "share_of_atoms": 0.5, "formation_energy_eV_per_atom": -0.49, "structure_is_from": "the Materials Project"}, {"formula": "Zr2Pt", "space_group": "I4/mcm", "share_of_atoms": 0.5, "formation_energy_eV_per_atom": -0.825, "structure_is_by_analogy": true}], "energy_above_that_mixture_meV_per_atom": 15}, "notes_on_the_results": {"notes": ["Another structure of this formula, one from Alexandria in space group P4/mcc, lies 8 meV per atom below the crystal. That structure has a formation energy of −0.651 eV per atom and 20.3 Å³ per atom, and is listed with 12 atoms in its primitive cell. On its own mesh of k-points, that structure's gap is zero in r²SCAN.", "No lower state came from starting with parallel spins."]}, "run_times": {"relaxation_and_ground_state": ["The learned potential PET-MAD, first guess at the structure, which DFT may not use (6 atoms): 15 s on 4 vCPUs (AMD EPYC).", "r²SCAN single point, 5 runs (6 atoms): from 10 s (288 k-points, light settings) to 21 s (864 k-points) on 4 vCPUs (AMD EPYC), summing to 71 s.", "r²SCAN relaxation (6 atoms, 320 k-points, 6 steps): 24 s on 4 vCPUs (AMD EPYC).", "r²SCAN relaxation (6 atoms, 864 k-points, 5 steps): 10 s on 16 vCPUs (AMD EPYC).", "r²SCAN single point with band energies (6 atoms, 420 k-points, bands at 302 k-points): 10 s on 16 vCPUs (AMD EPYC).", "r²SCAN single point with density of states (6 atoms, 162 k-points, 1,296-point k-mesh for the density of states): 12 s on 4 vCPUs (AMD EPYC).", "r²SCAN+SOC single point with density of states (6 atoms, 162 k-points, 1,296-point k-mesh for the density of states): 22 s on 16 vCPUs (AMD EPYC).", "Together these used 19 vCPU-minutes."]}}